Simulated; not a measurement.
{"series": "Capture at the levels of La_Al–v_O in α-Al₂O₃", "what_changes": "the charge", "about": "These values are gathered from the members' own records, and the series may have further members that aren't given here. A pair of members is compared in the methods that have both. The methods disagree on it if two put it in opposite orders, each by more than any stated margin, and it's otherwise too close to tell if one is within that margin. Signs are counted likewise. A percentage is null where the mean size is within the margin. Agreement between methods doesn't show that they're right.", "quantities": [{"quantity": "the level above the valence band, in eV", "methods_and_checks": ["DFT, in supercells of 120 to 224 sites, with the screened hybrid HSE06, r²SCAN with 1/ε∞ of exact exchange (DD-r²SCAN), the middle-range hybrid HISS and plain r²SCAN. Each has its own band edges and its own curves, along the line between the two charges' minima. A small v is a vacancy. HSE06's levels passed their lab check, missing 55 measured ones, mostly in Si, Ge and GaN, by 0.13 eV on average (10% of the gap), while HISS's and r²SCAN's failed it. HSE06's differences within a host missed by 0.14 eV, nearly their own mean size, its only three in oxides were about 0.4 eV too shallow, and no gate oxide or silicon nitride was checked."], "members": [{"member": "(+3/+2)", "note": "It's outside the gap in r²SCAN.", "HSE06": 0.23, "DD-r²SCAN": 1.31, "HISS": 0.76, "r²SCAN": -0.41}, {"member": "(+1/0)", "HSE06": 4.69, "DD-r²SCAN": 5.91, "HISS": 5.43, "r²SCAN": 4.01}, {"member": "(0/-1)", "HSE06": 6.97, "DD-r²SCAN": 8.05, "HISS": 7.69, "r²SCAN": 6.1}, {"member": "(-1/-2)", "note": "Its own record has further notes. It's outside the gap in r²SCAN.", "HSE06": 7.91, "DD-r²SCAN": 9.2, "HISS": 8.72, "r²SCAN": 7.26}], "agreement": {"margin": 0.03, "all methods": {"on_each_pair's_order": {"agree": 6, "disagree": 0}}, "DD-r²SCAN against HSE06": {"on_each_member's_sign": {"agree": 4, "disagree": 0}, "on_each_pair's_order": {"agree": 6, "disagree": 0}, "mean_difference": 1.17, "mean_absolute_difference_as_percent_of_the_mean_size": 23.6}, "HISS against HSE06": {"on_each_member's_sign": {"agree": 4, "disagree": 0}, "on_each_pair's_order": {"agree": 6, "disagree": 0}, "mean_difference": 0.7, "mean_absolute_difference_as_percent_of_the_mean_size": 14.1, "mean_absolute_difference_in_changes_between_members_as_percent_of_their_mean_size": 3.4}, "r²SCAN against HSE06": {"on_each_pair's_order": {"agree": 6, "disagree": 0}, "mean_difference": -0.71, "mean_absolute_difference_as_percent_of_the_mean_size": 14.3, "mean_absolute_difference_in_changes_between_members_as_percent_of_their_mean_size": 2.8}}}, {"quantity": "the mean of the two charges' relaxation energies, in eV", "methods_and_checks": ["DFT, in supercells of 120 to 224 sites, with the screened hybrid HSE06, r²SCAN with 1/ε∞ of exact exchange (DD-r²SCAN), the middle-range hybrid HISS and plain r²SCAN. Each has its own band edges and its own curves, along the line between the two charges' minima. A small v is a vacancy. These missed their lab check: 20 in HSE06, mostly in GaN, were too large by 0.17 eV on average (53% of their mean), as an offset and not a factor, though changes within a host were good to 28%."], "members": [{"member": "(+3/+2)", "note": "HSE06's and r²SCAN's rest on an extended curve.", "HSE06": 1.41, "DD-r²SCAN": 1.67, "HISS": 1.66, "r²SCAN": 1.05}, {"member": "(+1/0)", "HSE06": 1.42, "DD-r²SCAN": 1.47, "HISS": 1.49, "r²SCAN": 1.39}, {"member": "(0/-1)", "HSE06": 1.28, "DD-r²SCAN": 1.36, "HISS": 1.37}, {"member": "(-1/-2)", "note": "Its own record has further notes.", "HSE06": 1.14, "DD-r²SCAN": 1.21, "HISS": 1.21, "r²SCAN": 1.09}]}, {"quantity": "the classical barrier to capturing an electron, in eV, where the level is in the gap and the curves give one under 2.5", "methods_and_checks": ["DFT, in supercells of 120 to 224 sites, with the screened hybrid HSE06, r²SCAN with 1/ε∞ of exact exchange (DD-r²SCAN), the middle-range hybrid HISS and plain r²SCAN. Each has its own band edges and its own curves, along the line between the two charges' minima. A small v is a vacancy. These missed their lab check: half of 16 in HSE06 were 0.12 to 2.3 eV where the measured activation energy is under 0.09, so a high one doesn't show that the real capture is slow."], "members": [{"member": "(+3/+2)", "note": "HSE06's is over 2.5."}, {"member": "(+1/0)"}, {"member": "(0/-1)", "HSE06": 0.0, "HISS": 0.02, "r²SCAN": 0.01}, {"member": "(-1/-2)", "note": "Its own record has further notes.", "DD-r²SCAN": 0.01, "HISS": 0.05}]}, {"quantity": "the classical barrier to capturing a hole, in eV, where the level is in the gap and the curves give one under 2.5", "methods_and_checks": ["DFT, in supercells of 120 to 224 sites, with the screened hybrid HSE06, r²SCAN with 1/ε∞ of exact exchange (DD-r²SCAN), the middle-range hybrid HISS and plain r²SCAN. Each has its own band edges and its own curves, along the line between the two charges' minima. A small v is a vacancy. These missed their lab check: half of 16 in HSE06 were 0.12 to 2.3 eV where the measured activation energy is under 0.09, so a high one doesn't show that the real capture is slow."], "members": [{"member": "(+3/+2)", "DD-r²SCAN": 0.02}, {"member": "(+1/0)"}, {"member": "(0/-1)", "note": "HSE06's is over 2.5."}, {"member": "(-1/-2)", "note": "Its own record has further notes. HSE06's is over 2.5."}]}]}